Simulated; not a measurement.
{"formula": "CaScNpO6", "space_group": "P-31c", "property": "refractive index and optical absorption", "method": {"name": "r²SCAN by independent particles, moved to HSE06's gap, without excitons, local fields, phonons or spin–orbit coupling", "program": "dft", "known_error": "In our tests on 54 crystals with direct gaps over 1.2 eV, it missed the refractive index measured below the gap by 3% on average, while Abbe numbers were about a quarter too high, and absorption near the edge was often only half the measured."}, "notes": ["The onsets share the error of HSE06's gap. In our three tests on gaps that end in an empty f level, HSE06 without spin–orbit coupling lay 0 to 1.1 eV above the measured optical gap.", "The remaining notes are on the crystal's structure and ground state.", "Where empty 5f levels set the gap, that in r²SCAN can be far narrower than a hybrid functional's, and we haven't tested it against measurement.", "With spin–orbit coupling a gap in r²SCAN is usually too narrow, so it needn't be nearer the real one than the gap without."], "caution": "Some of these results are doubtful; see the notes after them.", "values": {"refractive_index_at_long_wavelengths": 2.07, "electronic_permittivity": 4.3, "refractive_index_at_589_nm": 2.15, "refractive_index_at_589_nm_by_polarisation": {"across c": 2.21, "along c": 2.01}, "birefringence_at_long_wavelengths": 0.182, "birefringence_at_589_nm": 0.201, "abbe_number": 18, "onset_of_direct_absorption_at_1_per_μm_eV": 3.23, "onset_above_band_gap_eV": 0.16, "onset_of_direct_absorption_at_10_per_μm_eV": 4.12, "direct_absorption_at_589_nm_per_μm": 0, "efficiency_of_an_ideal_solar_cell_0.5_μm_thick_by_direct_absorption_percent": 2.3}, "structure": {"cell": {"a": 5.515, "c": 9.615}, "sites": [["Ca", "2b", 0, 0, 0], ["Sc", "2c", "1/3", "2/3", 0.25], ["Np", "2d", "2/3", "1/3", 0.25], ["O", "12i", 0.0126, 0.3678, 0.6402]], "relaxed_in": "r²SCAN", "starting_structure": "a calculated one from the Alexandria database"}, "ground_state": {"method": "r²SCAN", "program": "dft", "energy_above_hull_meV_per_atom": 72, "magnetic_order": "none"}, "notes_on_the_results": {"notes": ["Every transition is moved up by 1.67 eV, which makes the least direct gap 3.07 eV, as in HSE06. That is also its band gap.", "The transition across r²SCAN's least direct gap, at Γ, is forbidden or nearly so: its Kane energy 2|p|²/m is under 0.01 eV. No transition at that point up to 3.0 eV higher has a mean Kane energy of 1 eV.", "The polarisations' onsets lie close together: their spread, from where one reaches 1 per μm to where all do, is 0.01 eV.", "Up to 10 eV, the mean ε₂, smoothed by 0.1 eV, has peaks of 0.45 at 3.4 eV, 4.4 at 4.8 eV, 6.5 at 7.5 eV and 5.3 at 8.8 eV.", "Sunlight (AM1.5G) offers 1.5 mA/cm² above the band gap of 3.07 eV, of which a film 500 nm thick on a mirror, with no reflection at its front, absorbs 0.9. With only the radiative loss of a perfect absorber with that gap, a film's efficiency would be 2.3%. That is as uncertain as the absorption near the edge.", "The shift exceeds the gap that it corrects, so the strength of the absorption near the edge is uncertain. With an empty 5f shell, the real absorption can begin far under HSE06's gap. UO₃'s begins about 1 eV under it (Wei et al., Chem. Sci. 16, 6744, 2025), and uranyl salts absorb from 2.5 eV (Skrodzki et al., Sci. Rep. 8, 11629, 2018), though our HSE06 gives UO₂F₂ a gap of 5.0 eV. If p, d or f levels of Np form a band edge, spin–orbit coupling mixes them, which can brighten a weak or forbidden transition, though not one that parity forbids. r²SCAN misplaces the f levels of Np, so the transitions from or to them are unreliable.", "Spin–orbit coupling, which is left out, narrows the least direct gap by 0.32 eV, and may move the onsets by as much. A solar cell's efficiency could be far from this one."]}, "run_times": {"this_property": ["HSE06 single point with band energies (18 atoms, 75 k-points, bands at 4 k-points): 1.9 min on 16 vCPUs (Intel Xeon).", "r²SCAN single point with independent-particle optics, 2 runs (18 atoms, 75 k-points): 15 s (1 k-point for the optics, 68 empty bands) and 11 min (99 empty bands, k·p interpolation between the k-points) on 4 vCPUs (Intel Xeon).", "Together these used 73 vCPU-minutes."]}}